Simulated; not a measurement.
{"formula": "GaSi3C3N", "space_group": "Pm", "property": "piezoelectric response", "method": {"name": "r²SCAN, from the Berry phases and stresses of strained cells, the Born charges and the vibrations at Γ, at 0 K", "program": "dft", "known_error": "In our tests of r²SCAN on three crystals like wurtzite, d₃₃ was 2 to 20% from the measured one, and a soft crystal's coefficients, or those whose electrons' and atoms' parts largely cancel, can be much further off."}, "notes": ["The coefficients are the independent ones of one domain, in Voigt's notation, with x along a and y in the plane of a and b. e is for a held strain, and d for a free crystal.", "The remaining notes are on the crystal's structure and ground state.", "The gap in r²SCAN is typically 20 to 30% too narrow, by our tests."], "structure": {"cell": {"a": 5.072, "b": 3.092, "c": 5.364, "beta": 90.24}, "sites": [["Ga", "1a", 0, 0, 0], ["Si", "1a", 0.4933, 0, 0.6675], ["Si", "1b", 0.5005, 0.5, 0.1738], ["Si", "1b", 0.9893, 0.5, 0.5014], ["C", "1a", 0.3956, 0, 0.0061], ["C", "1a", 0.8629, 0, 0.652], ["C", "1b", 0.3637, 0.5, 0.5009], ["N", "1b", 0.8582, 0.5, 0.1903]], "relaxed_in": "r²SCAN", "starting_structure": "a calculated one from the Alexandria database"}, "values": {"largest_longitudinal_e_C_per_m2": 0.47, "largest_longitudinal_d_pC_per_N": 1.0, "largest_shear_d_pC_per_N": 1.6, "size_of_hydrostatic_d_pC_per_N": 0.4, "largest_longitudinal_g_mV_m_per_N": 10.0, "largest_thickness_coupling_k2_percent": 0.4, "largest_shear_thickness_coupling_k2_percent": 0.5, "largest_clamped_film_e31f_C_per_m2": 0.27, "largest_harvesting_figure_GPa": 0.8, "e_C_per_m2": {"e11": 0.46, "e12": -0.16, "e13": -0.19, "e15": -0.04, "e24": 0.05, "e26": -0.05, "e31": -0.06, "e32": 0.05, "e33": -0.24, "e35": -0.11}, "d_pC_per_N": {"d11": 0.9, "d12": -0.3, "d13": -0.4, "d15": -0.3, "d24": 0.3, "d26": -0.4, "d31": -0.1, "d32": 0.2, "d33": -0.5, "d35": -0.7}, "elastic_constants_GPa": {"C11": 539, "C12": 60.6, "C13": 66.0, "C22": 490, "C23": 113, "C33": 483, "C44": 180, "C55": 146, "C66": 146, "C15": 2.1, "C25": -2.0, "C35": 4.0, "C46": -1.0}}, "ground_state": {"method": "r²SCAN", "program": "dft", "energy_above_hull_meV_per_atom": 43, "magnetic_order": "none"}, "notes_on_the_results": {"notes": ["The longitudinal e is largest in size along (x, y, z) = (−1.00, 0.00, 0.07), at −0.47 C/m². Of that, +0.78 comes from the electrons with the atoms held, and −1.25 from the atoms' shifts.", "A plate's most nearly longitudinal thickness vibration has a coupling k² of up to 0.4%, with the plate's normal along (x, y, z) = (−0.99, 0.00, 0.10). Along it, the static permittivity with the cell held is 10.8, and the stiffness against stretching is 535 GPa. A shear thickness vibration's k² is up to 0.5%, with the normal along (x, y, z) = (0.81, 0.00, 0.58). Its motion is along (x, y, z) = (−0.46, 0.00, 0.89), with an e of 0.32 C/m² in size and a stiffness at zero field of 210 GPa. The static permittivity along that normal is 10.4.", "In a film that its substrate holds in the plane, the transverse coefficient e₃₁,f, which is the charge on its faces for a stretch in the plane, is up to 0.27 C/m² in size, with the film's normal along (x, y, z) = (−0.45, 0.00, 0.89). With that normal, e₃₁,f is −0.27 C/m² for a stretch along (x, y, z) = (0.89, 0.00, 0.45), against +0.13 for one across that. Of the −0.27, +0.78 comes from the electrons with the atoms held, and −1.05 from the atoms' shifts. The harvesting figure e₃₁,f²/ε is up to 0.8 GPa, with the normal along (x, y, z) = (−0.45, 0.00, 0.89), where the film's relative permittivity is 10.1.", "In size, the largest longitudinal d is 1.0 pC/N, along (x, y, z) = (−1.00, 0.00, 0.07). The largest voltage coefficient g of a plate with electrodes on its faces, which is d over the free crystal's permittivity, both along its normal, is 10.0 mV m/N, along (x, y, z) = (−1.00, 0.00, 0.07). The largest shear coefficient of any cut is 1.6 pC/N in size, with the field along (x, y, z) = (0.85, 0.00, 0.53), and the shear in a plane that contains the field. The hydrostatic coefficient, which is the polarisation that an equal pressure on all sides gives, is 0.4 pC/N in size."]}, "run_times": {"this_property": ["r²SCAN DFPT Γ-point phonons, permittivity and Born charges with their ground state (8 atoms, 108 k-points, further k-points of its own for the field's response): 16 s on 16 vCPUs (AMD EPYC).", "r²SCAN single point with Berry-phase polarisation, 9 runs (8 atoms, 200 k-points): 14 to 21 s each on 4 vCPUs (AMD EPYC), summing to 2.6 min.", "Together these used 15 vCPU-minutes."]}}